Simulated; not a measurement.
{"formula": "TeO2", "space_group": "Pbca", "property": "core-level binding energy in X-ray photoemission", "of": {"line": "Te 3d5/2"}, "method": {"name": "HSE06 without the valence electrons' spin–orbit coupling, with a core electron taken out of one atom in a supercell of 96 atoms, and the valence electrons relaxed (ΔSCF)", "program": "dft", "known_error": "In our tests without moments, this calculation in HSE06 put 15 measured lines of elements past Ti too low by 0.4 to 2.8 eV, so only differences between one element's crystals should be set against measurements."}, "notes": ["The hole leaves the supercell charged. The DFT code adds 0.37 eV for its periodic images, with the electrons' permittivity of 4.2 to 5.6 that it gives in r²SCAN.", "Counted from the valence band's top, an energy tells as much of that top as of the atom's charge, and a spectrum that is counted from the Fermi level would lie higher.", "The energies are the calculation's own, with no measured line to set their scale. In the supercell, the DFT code's search for a lower state of the electrons was off. Satellites, vibrations and surfaces are left out.", "The remaining notes are on the crystal's structure and ground state.", "A real form can lie above another if it is made at high pressure or temperature. DFT can also misrank two forms, as r²SCAN puts rutile above anatase, and hcp Co above bcc.", "The gap in r²SCAN+rVV10 is typically 20 to 30% too narrow, by our tests."], "structure": {"cell": {"a": 5.359, "b": 5.61, "c": 12.159}, "sites": [["Te", "8c", 0.0205, 0.123, 0.1177], ["O", "8c", 0.139, 0.1697, 0.9715], ["O", "8c", 0.2137, 0.0808, 0.6666]], "relaxed_in": "r²SCAN+rVV10", "starting_structure": "a measured one from the Crystallography Open Database"}, "values": {"binding_energy_from_the_valence_band_top_eV": 571.21, "counted_from": "the valence band's top"}, "ground_state": {"method": "r²SCAN+rVV10", "program": "dft", "energy_above_hull_meV_per_atom": 7, "magnetic_order": "none"}, "notes_on_the_results": {"notes": ["The same calculation in plain r²SCAN gives 574.23 eV. Part of that difference is the core's own, and alike in all of the element's crystals.", "The remaining notes are on the crystal's structure and ground state.", "The crystal lies 7 meV per atom above another structure of this formula, a measured one (COD 1530871) in space group P4_32_12, whose strongest bonds, judged by their lengths, form a three-dimensional network."]}, "run_times": {"this_property": ["HSE06 single point (24 atoms, 16 k-points): 14 s on 16 vCPUs (AMD EPYC).", "r²SCAN DFPT permittivity and Born charges with their ground state (24 atoms, 60 k-points, further k-points of its own for the field's response): 23 s on 16 vCPUs (AMD EPYC).", "pydefect, image-charge correction: 1 s on 4 vCPUs (Intel Xeon).", "HSE06 ΔSCF core-level binding energy from a ground state and a spin-polarised core-hole run (96 atoms, 4 k-points): 40 min on 32 vCPUs (Intel Xeon).", "r²SCAN+rVV10 single point (24 atoms, 16 k-points): 5 s on 4 vCPUs (AMD EPYC).", "r²SCAN single point (24 atoms, 16 k-points): 5 s on 4 vCPUs (AMD EPYC).", "r²SCAN ΔSCF core-level binding energy from a ground state and a spin-polarised core-hole run (96 atoms, 4 k-points): 64 s on 16 vCPUs (AMD EPYC).", "Together these used 22 vCPU-hours."]}}